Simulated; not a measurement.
{"formula": "Na5GdMo4O16", "space_group": "I4_1/a", "property": "band gap", "method": {"name": "HSE06, without phonons or spin–orbit coupling", "program": "dft", "known_error": "In our tests on 35 oxides of early transition metals to which it gave over 4 eV, HSE06's gap was always wider than the measured one, mostly an edge of absorption, by 1.0 eV on average."}, "notes": ["HSE06 with spin–orbit coupling isn't set up here for magnets.", "The remaining notes are on the crystal's structure and ground state.", "r²SCAN can choose the wrong magnetic order, or give one to a crystal that really has none."], "caution": "The crystal's structure or ground state is in some doubt; see the notes after the results.", "values": {"band_gap_eV": 5.41, "gap_type": "direct", "valence_top_at": "Γ", "conduction_bottom_at": "Γ", "least_direct_gap_eV": 5.41, "band_gap_with_spin_orbit_eV": null}, "structure": {"origin_choice": 2, "cell": {"a": 11.432, "c": 11.368}, "sites": [["Na", "4a", 0, 0.25, 0.125], ["Na", "16f", 0.1215, 0.0459, 0.843], ["Gd", "4b", 0, 0.25, 0.625], ["Mo", "16f", 0.0943, 0.0686, 0.3611], ["O", "16f", 0.0297, 0.3983, 0.2746], ["O", "16f", 0.061, 0.3636, 0.7913], ["O", "16f", 0.0838, 0.4313, 0.562], ["O", "16f", 0.1803, 0.4656, 0.9822]], "relaxed_in": "r²SCAN", "starting_structure": "a calculated one from the Materials Project"}, "ground_state": {"method": "r²SCAN", "program": "dft", "energy_above_hull_meV_per_atom": 0, "band_gap_eV": 4.32, "magnetic_order": "ferromagnetic", "kind_of_order_is_decided_in_this_method": false}, "notes_on_the_results": {"notes": ["Both edges belong to the majority spin.", "The remaining notes are on the crystal's structure and ground state.", "The magnetic order is undecided, since the lowest states are too close to rank with confidence."]}, "run_times": {"this_property": ["HSE06 single point with band energies (52 atoms, 2×2×2 k-mesh, bands at 1 k-point, spin-polarised): 43 s on 32 vCPUs (AMD EPYC)."]}}